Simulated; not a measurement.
{"formula": "Mo2Co3Si", "space_group": "P6_3/mmc", "property": "magnetic ground state among collinear orders", "method": {"name": "r²SCAN", "program": "dft", "known_error": "On metals of V to Ni other than oxides and halides in our tests, it told rightly whether a magnet has a net moment or is an antiferromagnet in 82 of 96, made strong magnets' net moments 14% too large on average, and gave moments to 13 of 22 that have no magnetic order. Its competing phases and elements may have used any of our builds. Put on one zero, their energies agreed within 0.13 meV per atom in nine of ten, but about one magnetic run in fifty ended in another state."}, "notes": ["The moments are spins alone, and a site's is that within a sphere whose radius is about 0.4 of its atom's shortest bond.", "Moments that are too large can reverse the polarisation's sign, as they do in iron.", "r²SCAN puts the magnetic metals Cr, Fe and Co too low in energy beside many of their compounds, so one that has been made can seem unstable, most of all where that element is among its competing phases.", "In our tests r²SCAN made most magnetic metals' net moments too large, a few by over half. A weak moment can be several times too large, and even a large one may not be real."], "caution": "Some of these results are doubtful; see the notes after them.", "structure": {"cell": {"a": 4.729, "c": 7.378}, "sites": [["Mo", "4f", "1/3", "2/3", 0.0656], ["Co", "6h", 0.829, 0.658, 0.25], ["Si", "2a", 0, 0, 0]], "relaxed_in": "r²SCAN", "starting_structure": "a calculated one from the Materials Project"}, "values": {"magnetic_order": "ferrimagnetic", "kind_of_order_is_decided_in_this_method": false, "net_moment_μB_per_formula_unit": 0.69, "magnetisation_T": 0.11, "site_moments_μB": {"Co": [0.71, -0.72]}, "spin_polarisation_at_fermi_level_percent": -19, "list_of_orders": [{"order": "the ground state's order (spins opposed in 2/3 of the Co–Co pairs at 2.29 Å and 2/3 at 2.43 Å)", "energy_meV_per_magnetic_atom": -0.5}, {"order": "parallel spins (0.2 μB on Co)", "energy_meV_per_magnetic_atom": 0}, {"order": "spins opposed in all of the Co–Co pairs at 2.29 Å and all at 2.43 Å (0.4 μB on only 2/3 of the Co)", "energy_meV_per_magnetic_atom": 0.7}, {"order": "no moments", "energy_meV_per_magnetic_atom": 1.2}]}, "ground_state": {"method": "r²SCAN", "program": "dft", "energy_above_hull_meV_per_atom": 34}, "notes_on_the_results": {"notes": ["By their coarse meshes of k-points, the list's energies can be several meV off.", "The polarisation is averaged over about 0.1 eV, and is negative since it favours the minority spin.", "The magnetic order is undecided, since the lowest states are too close to rank with confidence. One of them has no moments, and the values are for another. Spins are opposed in 2/3 of the Co–Co pairs at 2.30 Å and in 2/3 at 2.43 Å. DFT often gives a metal weak moments that the real one lacks, so this one's may not be real.", "This is the lowest state found from 13 collinear starts. The list's distances and energies, per Co, are from rougher runs with fewer k-points, on the structure relaxed from parallel spins. With the two compared states relaxed and with the full k-points, this state lies 1.5 meV per Co below parallel spins. The list leaves out further states, from +1.4 up.", "In its magnetic order, a distortion strains the crystal by up to 0.5%, which is averaged out in the structure that is given."]}}